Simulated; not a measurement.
{"formula": "La2Pd2Ag", "space_group": "P4/mbm", "property": "electric field gradients and quadrupole couplings", "method": {"name": "r²SCAN", "program": "our DFT code", "known_error": "In our tests on 74 crystals, 83 quadrupole couplings of various elements lay typically 10% from the measured ones, and within 25% four times in five, though small ones can be far off."}, "notes": ["The gradients are for atoms at rest. Vzz is the tensor's principal value of largest size. A coupling is the size of eQVzz/h, for the isotope's tabulated quadrupole moment Q (Stone, IAEA, INDC(NDS)-0833, 2021).", "The gradient at Pd is what is left of large parts that cancel. In our repeats of gradients over 0.3 × 10²¹ V/m² that passed our other checks, our DFT code's and VASP's sizes differed by over a quarter at 3 of 36 sites of Pd and 12 of 55 of Pt."], "caution": "Some of these results are doubtful; see the notes after them.", "structure": {"cell": {"a": 7.849, "c": 3.931}, "sites": [["La", "4g", 0.1749, 0.6749, 0], ["Pd", "4h", 0.3714, 0.8714, 0.5], ["Ag", "2b", 0, 0, 0.5]], "relaxed_in": "r²SCAN", "starting_structure": "a calculated one from the Alexandria database"}, "values": {"sites": {"La": {"Vzz_1e21_V_per_m2": -3.33, "asymmetry": 0.69, "Vzz_axis": "along c", "isotope": "139La", "quadrupole_coupling_size_MHz": 16.6, "highest_NQR_line_MHz": 3.37}, "Pd": {"Vzz_1e21_V_per_m2": 8.87, "asymmetry": 0.48, "isotope": "105Pd", "quadrupole_coupling_size_MHz": 142, "highest_NQR_line_MHz": 40.8}, "Ag": {"Vzz_1e21_V_per_m2": 7.07, "asymmetry": 0.0}}}, "ground_state": {"method": "r²SCAN", "program": "our DFT code", "energy_above_hull_meV_per_atom": 10, "magnetic_order": "none"}, "notes_on_the_results": {"notes": ["At La, a coarser mesh of k-points changes the gradient by 6%.", "At Pd and Ag, a coarser mesh of k-points may change the gradient by up to a quarter, or by 0.04 × 10²¹ V/m² where it is small."]}, "run_times": {"this_property": ["Our DFT code, r²SCAN single point with electric field gradients, 2 runs (10 atoms): 14 s (784 k-points) and 26 s (1,664 k-points) on 16 vCPUs (AMD EPYC)."]}}